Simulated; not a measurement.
{"formula": "FeSn2F6", "space_group": "P-1", "property": "electric field gradients and quadrupole couplings", "method": {"name": "r²SCAN+U+rVV10 (U = 2.5 eV on Fe)", "program": "dft", "known_error": "In our tests on 74 crystals, none a known magnet or with a U, 83 quadrupole couplings lay typically 10% from the measured ones, but small ones can be far off, and in four salts with nearly degenerate d orbitals Fe's Mössbauer splittings were mostly 1.6 to 3 times too large."}, "notes": ["The gradients are for atoms at rest. Vzz is the tensor's principal value of largest size. A site's number counts its element's sites in the structure's order.", "Spin–orbit coupling is left out, which can move the gradients at and beside Sn. In our tests it moved some heavy elements' by next to nothing, and Bi's in Bi₂Se₃ by over half.", "The gradients are those of the magnetic state, whose order, uneven filling of the orbitals or slight distortion can give a site a gradient or an asymmetry that the structure's symmetry forbids. Where it makes a site's atoms differ, the largest is given.", "The remaining notes are on the crystal's structure and ground state.", "In our tests on five chlorides and bromides, the gap in r²SCAN with a U was up to 1.5 eV too narrow. We have tested no fluoride, whose gap may be several eV too narrow.", "r²SCAN+U+rVV10 can choose the wrong magnetic order, or give one to a crystal that really has none."], "caution": "The crystal's structure or ground state is in some doubt; see the notes after the results.", "values": {"sites": {"Fe": {"Vzz_1e21_V_per_m2": 12.3, "asymmetry": 0.76}, "Sn": {"Vzz_1e21_V_per_m2": -13.3, "asymmetry": 0.07}, "F1": {"Vzz_1e21_V_per_m2": 4.99, "asymmetry": 0.33, "Vzz_axis": "at 49° to its shortest bond (to Fe)"}, "F2": {"Vzz_1e21_V_per_m2": 5.23, "asymmetry": 0.48, "Vzz_axis": "at 38° to its shortest bond (to Fe)"}, "F3": {"Vzz_1e21_V_per_m2": 4.65, "asymmetry": 0.67, "Vzz_axis": "at 47° to its shortest bond (to Fe)"}}}, "structure": {"cell": {"a": 4.205, "b": 5.938, "c": 5.981, "alpha": 61.4, "beta": 90.04, "gamma": 89.73}, "sites": [["Fe", "1a", 0, 0, 0], ["Sn", "2i", 0.1612, 0.3372, 0.3306], ["F", "2i", 0.2021, 0.3699, 0.8879], ["F", "2i", 0.2054, 0.8896, 0.7634], ["F", "2i", 0.2007, 0.7378, 0.3666]], "relaxed_in": "r²SCAN+U+rVV10 (U = 2.5 eV on Fe)", "starting_structure": "a calculated one from the Alexandria database"}, "ground_state": {"method": "r²SCAN+U+rVV10", "program": "dft", "energy_above_hull_meV_per_atom": 81, "magnetic_order": "antiferromagnetic"}, "notes_on_the_results": {"notes": ["By Löwdin's projections, F1's p orbital along the axis of Vzz holds 1.84 electrons, and the two across it 1.90 each on average; F2's p orbital along the axis of Vzz holds 1.85 electrons, and the two across it 1.91 each on average; F3's p orbital along the axis of Vzz holds 1.85 electrons, and the two across it 1.90 each on average. These counts move charge from anions to cations, so they compare only between sites with like neighbours, and to about 0.03 electron. In our tests an imbalance of under 0.2 electron followed the gradient poorly.", "The remaining notes are on the crystal's structure and ground state.", "Another structure of this formula, one from Alexandria in space group P2_1/c, lies 34 meV per atom below the crystal.", "The electrons with a U may settle in several states, and this is the lowest that a search found in this cell."]}, "run_times": {"this_property": ["r²SCAN+U+rVV10 single point with electric field gradients (18 atoms, 150 k-points, spin-polarised): 49 s on 16 vCPUs (AMD EPYC).", "r²SCAN+U+rVV10 single point (18 atoms, 150 k-points, spin-polarised): 60 s on 16 vCPUs (AMD EPYC).", "Together these used 29 vCPU-minutes."]}}